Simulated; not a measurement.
{"formula": "MgIn4Sn", "space_group": "P-6m2", "property": "relaxed structure and formation energy", "method": {"name": "r²SCAN", "program": "dft", "known_error": "On alloys and other crystals with few anions or none in our tests, it missed measured formation enthalpies by 0.05 eV per atom and volumes by 1.5% on average. Its competing phases and elements may have used any of our builds. Put on one zero, their energies agreed within 0.13 meV per atom in nine of ten, but about one magnetic run in fifty ended in another state."}, "notes": ["A learned potential took the relaxation's first steps, and DFT finished it. No distortion of lower symmetry was looked for, except any that an order of spins or orbitals brings, so the crystal may be unstable against one.", "The hull is built from a list of measured and predicted phases of these elements, in the same method. Most of those were relaxed by a learned potential and then loosely by DFT, which in a few left the potential's cell as it was.", "The states at the Fermi level are averaged over about 0.1 eV.", "A label such as In1 counts that element's sites, in the structure's order.", "The formation energy is relative to hcp Mg, tetragonal In and grey Sn.", "r²SCAN puts grey tin, the reference for Sn, about 0.1 eV per atom too far below white tin, the metal (against the real difference in Mehl et al., arXiv:2010.07168). So a metal's formation energy can be about 0.1 eV too high for each Sn atom, as our fit to measured intermetallics also finds, with a wide scatter. That changes its energy above the hull only where elemental Sn is a competing phase."], "structure": {"cell": {"a": 3.349, "c": 15.763}, "sites": [["Mg", "1a", 0, 0, 0], ["In", "2g", 0, 0, 0.3257], ["In", "2h", "1/3", "2/3", 0.1562], ["Sn", "1d", "1/3", "2/3", 0.5]], "relaxed_in": "r²SCAN", "before_relaxation": {"source": "a calculated one, made by putting other elements into a structure from the Materials Project or the Crystallography Open Database and relaxing it with the learned potential PET-OMat", "space_group": "P-6m2", "cell": {"a": 3.386, "c": 16.086}, "sites": [["Mg", "1a", 0, 0, 0], ["In", "2g", 0, 0, 0.3229], ["In", "2h", "1/3", "2/3", 0.1544], ["Sn", "1d", "1/3", "2/3", 0.5]]}}, "values": {"formation_energy_eV_per_atom": 0.03, "energy_above_hull_meV_per_atom": 108, "cohesive_energy_eV_per_atom": 2.4, "band_gap_eV": 0.0, "states_at_fermi_level_per_eV_per_atom": 0.44, "unenhanced_sommerfeld_coefficient_mJ_per_K2_per_mol_of_atoms": 1.05, "density_g_per_cm3": 6.53, "volume_Å3_per_atom": 25.51, "magnetic_order": "none", "formation_energy_with_spin_orbit_eV_per_atom": 0.03, "band_gap_with_spin_orbit_eV": 0.0, "states_at_fermi_level_with_spin_orbit_per_eV_per_atom": 0.45, "dimensions_of_bonding": 3, "is_polar": false, "nearest_neighbours_Å": {"Mg–In": 3.13, "In–In": 3.3, "Sn–Sn": 3.35}, "neighbours": {"Mg": "6 In at 3.13 Å and 6 Mg at 3.35 Å [anticuboctahedron]", "In1": "9 In (3 at 3.30 and 6 at 3.35 Å) and 3 Sn at 3.36 Å [anticuboctahedron]", "In2": "3 Mg at 3.13 Å and 9 In (3 at 3.30 and 6 at 3.35 Å) [anticuboctahedron]", "Sn": "6 Sn at 3.35 Å and 6 In at 3.36 Å [anticuboctahedron]"}, "lowest_mixture_of_other_formulas": [{"formula": "In", "space_group": "Cmce", "share_of_atoms": 0.667, "formation_energy_eV_per_atom": -0.019, "lies_below_the_elements_reference": true, "structure_is_by_analogy": true}, {"formula": "Mg2Sn", "space_group": "Fm-3m", "share_of_atoms": 0.25, "formation_energy_eV_per_atom": -0.26, "structure_is_from": "the Materials Project"}, {"formula": "Sn", "share_of_atoms": 0.083}], "energy_above_that_mixture_meV_per_atom": 108}, "notes_on_the_results": {"notes": ["The values with spin–orbit coupling rest on a further run, with no atom moved. All the others leave it out. The coupling's change in the states at the Fermi level is only rough, above all near a band's edge, since its tetrahedra aren't corrected for the bands' curvature.", "Another structure of this formula, one from Alexandria in space group C2/c, lies 37 meV per atom below the crystal. That structure has a formation energy of −0.007 eV per atom and 25.7 Å³ per atom, and is listed with 12 atoms in its primitive cell. On its own mesh of k-points, that structure's gap is zero in r²SCAN.", "No lower state came from starting with parallel or opposed spins."]}, "run_times": {"relaxation_and_ground_state": ["The learned potential PET-MAD, first guess at the structure, which DFT may not use (6 atoms): 19 s on 4 vCPUs (Intel Xeon).", "r²SCAN single point, 10 runs: from 5 s (6 atoms, 324 k-points, light settings) to 69 s (12 atoms, 162 k-points, spin-polarised, light settings) on 4 vCPUs, summing to 3.9 min.", "r²SCAN relaxation, 2 runs (6 atoms): 21 s (363 k-points, 8 steps) and 25 s (675 k-points, 9 steps) on 4 vCPUs (Intel Xeon 6975P-C).", "r²SCAN single point with band energies (6 atoms, 432 k-points, bands at 150 k-points): 13 s on 4 vCPUs (AMD EPYC 9R45).", "r²SCAN single point with density of states (6 atoms, 162 k-points, 1,296-point k-mesh for the density of states): 20 s on 4 vCPUs (Intel Xeon 6975P-C).", "r²SCAN+SOC single point with density of states (6 atoms, 162 k-points, 1,296-point k-mesh for the density of states): 49 s on 4 vCPUs (Intel Xeon 6975P-C).", "Together these used 26 vCPU-minutes."]}}